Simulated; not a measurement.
{"material": "amorphous Zr₅₃La₂₃Hf₁₂Ti₁₂ oxide", "nominal_atomic_percent": {"Hf": 4.16, "La": 7.97, "O": 65.34, "Ti": 4.16, "Zr": 18.37}, "how_its_cells_were_made": "The learned potential PET-MAD-S 1.6 cooled 6 melts of about 99 atoms (starting temperature 3600 to 4500 K) at 79 to 99 K/ps, with its pressure corrected to DFT's, to 45% of their starting temperature, and then to 300 K in a few ps. VASP, in r²SCAN+rVV10 without spin, then relaxed each glass's atoms and volume at 0 K. Springs kept the hot anions from pairing. So fast a quench leaves more disorder than a real glass has, and the composition may really crystallise or unmix.", "cell": "Number 4 of 6. One cell's values scatter about the glass's.", "atoms_in_the_cell": {"Hf": 4, "La": 8, "O": 64, "Ti": 4, "Zr": 18}, "structure": {"method": "A learned potential's quench, last relaxed in r²SCAN+rVV10 by our DFT code.", "cubic_cell_side_angstrom": 11.005, "positions_angstrom": {"Hf": [[6.51, 7.9, 10.49], [6.41, 2.39, 2.9], [1.05, 4.52, 4.62], [9.55, 7.86, 5.24]], "La": [[9.89, 2.1, 1.84], [7.29, 10.7, 4.9], [8.9, 8.27, 1.84], [3.93, 1.85, 5.15], [2.76, 7.45, 5.78], [3.92, 5.54, 2.14], [6.56, 5.18, 7.39], [0.48, 10.38, 10.85]], "O": [[10.0, 10.1, 4.79], [10.59, 7.98, 3.5], [4.53, 7.31, 10.91], [8.05, 8.74, 9.14], [7.84, 0.8, 10.02], [7.53, 5.24, 5.19], [8.42, 3.61, 0.43], [1.75, 9.66, 1.79], [7.4, 9.44, 0.58], [2.11, 3.09, 6.04], [8.36, 3.03, 3.42], [9.82, 0.83, 7.28], [10.32, 1.93, 10.01], [7.05, 0.72, 7.31], [2.7, 0.44, 3.53], [5.92, 7.01, 8.75], [5.55, 4.87, 0.08], [0.74, 3.67, 8.24], [10.5, 3.52, 5.89], [4.7, 10.41, 1.66], [0.04, 8.34, 6.62], [2.44, 5.74, 9.22], [1.12, 1.61, 0.78], [2.5, 3.75, 3.46], [4.08, 5.96, 7.27], [10.6, 6.64, 8.88], [10.22, 5.87, 5.17], [2.77, 10.74, 10.55], [8.54, 5.81, 2.75], [6.25, 1.75, 4.78], [7.27, 0.59, 2.4], [3.11, 3.31, 0.69], [0.57, 1.64, 3.37], [5.13, 9.95, 4.76], [4.95, 1.14, 9.51], [6.14, 4.54, 2.76], [4.43, 2.19, 2.87], [10.68, 4.2, 3.18], [0.39, 4.45, 10.84], [4.74, 6.62, 4.46], [5.22, 9.63, 10.17], [6.37, 7.03, 1.86], [1.42, 5.56, 6.52], [5.99, 2.13, 0.79], [10.27, 10.66, 1.96], [8.69, 9.38, 6.72], [3.33, 8.91, 7.88], [6.49, 3.18, 8.99], [8.86, 4.18, 8.18], [10.94, 7.84, 0.75], [3.21, 3.16, 9.15], [8.06, 6.66, 10.95], [1.01, 0.26, 5.91], [1.63, 1.0, 8.5], [4.87, 3.32, 6.95], [7.8, 8.17, 4.23], [2.16, 8.15, 10.22], [1.89, 6.15, 1.27], [4.34, 0.69, 7.1], [1.86, 6.27, 3.95], [10.35, 9.76, 8.67], [8.84, 6.78, 7.04], [2.0, 9.04, 4.26], [3.53, 7.98, 2.31]], "Ti": [[10.66, 10.22, 6.56], [5.65, 1.8, 7.88], [9.53, 8.02, 8.26], [9.08, 4.6, 4.03]], "Zr": [[7.3, 5.2, 1.08], [3.35, 10.86, 8.65], [2.45, 2.14, 2.3], [0.5, 2.03, 6.98], [6.28, 0.09, 0.47], [6.57, 6.49, 3.85], [0.64, 10.64, 3.54], [8.39, 10.68, 8.43], [3.81, 7.23, 8.97], [2.85, 4.36, 7.59], [4.8, 3.11, 10.53], [0.92, 6.41, 10.54], [1.32, 2.9, 10.18], [8.57, 2.82, 9.65], [3.8, 9.75, 3.38], [1.32, 7.68, 2.49], [3.57, 9.07, 0.46], [10.36, 5.19, 7.22]]}}, "density": {"method": "The volume that VASP's r²SCAN+rVV10 gave after the learned potential's quench.", "known_error": "It was 4% from the measured density (root mean square) in 45 oxide glasses and dense films.", "g_per_cm3": 5.83}, "thermal_conductivity": {"method": "Calculated by the harmonic theory of Allen and Feldman, in r²SCAN+rVV10 without spin, by our plane-wave PAW DFT code. That relaxed the cell's atoms again at its volume, to 0.003 eV/Å, and found its force constants by perturbation theory, at 500 eV and Γ. They were interpolated to 4×4×4 wavevectors, with the long-ranged forces of the Born charges. A mode's diffusivity sums its couplings to the others by the heat flux, and we gave that sum's delta function a Gaussian's standard deviation of 1.1 meV, which is four spacings of the lower half of the modes. The modes have Bose–Einstein statistics, and the structure is frozen at every temperature. Anharmonicity, the long free paths of sound waves, any electrons' heat and a film's interfaces are left out.", "known_error": "It usually reads low, and it failed its check on films. For about 55 bulk oxide glasses at room temperature, it gave a median 0.8 of the measured value, and 0.65 to 1.1 for eight in ten. About a quarter of those were measured as diffusivities, which we multiplied by our own heat capacities. For 19 oxide and nitride films the median was 0.8 too, but that range was 0.5 to 1.6, and it predicted the changes between one laboratory's films no better than assuming none. In–Zn and In–Ga–Zn oxides read 0.45 to 0.75, and no oxide of Hf or Zr could be checked. Other temperatures are nearly unchecked, and the cold values can be much lower still, as Si₃N₄'s was at 100 K.", "cautions": ["Some of these results are doubtful; see the notes after them."], "at_300_k_w_per_m_k": 0.813, "along_x_y_and_z_at_300_k_w_per_m_k": [0.782, 0.867, 0.789], "by_temperature_w_per_m_k": {"100 K": 0.397, "150 K": 0.555, "200 K": 0.671, "250 K": 0.754, "300 K": 0.813, "400 K": 0.884, "500 K": 0.924, "600 K": 0.947}, "notes_on_the_results": {"cautions": ["In this cell, some interpolated modes away from Γ are imaginary, and are left out."]}}, "dielectric_response": {"method": "Perturbation theory in r²SCAN+rVV10 by our DFT code, on a shifted 2×2×2 mesh, with the ions' part from the harmonic modes at Γ. One soft mode can dominate that part in a cell.", "known_error": "These weren't themselves checked against measurements. In 356 oxide cells both constants were a median 2% above those of a method in VASP, whose static constant erred by about 25% against measured oxides. That one was 1.6 to 1.8 times too high for five of nine films with much La or Zr, and only 0.4 to 0.6 of the four highest measured constants, those of Nb₂O₅, SrTa₂O₆, LaLuO₃ and a bismuth borate.", "electronic_dielectric_constant": 4.45, "static_dielectric_constant": 23.5, "mean_born_charges_e": {"Hf": 5.01, "La": 4.32, "O": -2.53, "Ti": 4.51, "Zr": 4.96}}, "run_times": ["r²SCAN+rVV10 relaxation, perturbation theory with a field and Allen–Feldman sums in our DFT code (98 atoms): 587 s on 16 vCPUs (AMD EPYC)."]}